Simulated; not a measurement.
{"formula": "La4Zn3O9", "space_group": "Pnma", "property": "band gap", "method": {"name": "HSE06, without phonons or spin–orbit coupling, but for the values that name the coupling", "program": "dft", "known_error": "In our tests on 31 oxides and halides of Zn, Cd, Ga, In, Ge, Sn or Sb, HSE06's gap was nearly always narrower than the measured one, by 0.55 eV on average."}, "structure": {"cell": {"a": 5.508, "b": 28.379, "c": 5.695}, "sites": [["La", "8d", 0.2329, 0.1729, 0.0165], ["La", "8d", 0.2552, 0.0497, 0.9864], ["Zn", "4c", 0.2088, 0.25, 0.5556], ["Zn", "8d", 0.2476, 0.1101, 0.501], ["O", "4c", 0.3462, 0.25, 0.884], ["O", "8d", 0.0165, 0.6192, 0.2655], ["O", "8d", -0.0059, 0.6026, 0.7594], ["O", "8d", 0.2119, 0.6898, 0.9209], ["O", "8d", 0.2586, 0.5303, 0.0702]], "relaxed_in": "r²SCAN", "starting_structure": "a calculated one from the Materials Project"}, "values": {"band_gap_eV": 3.43, "gap_type": "direct", "valence_top_at": "Γ", "conduction_bottom_at": "Γ", "least_direct_gap_eV": 3.43, "band_gap_with_spin_orbit_eV": 3.43}, "ground_state": {"method": "r²SCAN", "program": "dft", "energy_above_hull_meV_per_atom": 55, "band_gap_eV": 2.27, "magnetic_order": "none"}, "notes_on_the_results": {"notes": ["Spin–orbit coupling doesn't change the gap in r²SCAN on this structure, and so is taken not to change HSE06's."]}, "run_times": {"this_property": ["HSE06 single point with band energies (64 atoms, 12 k-points, bands at 1 k-point): 44 s on 32 vCPUs (AMD EPYC).", "r²SCAN+SOC single point with band energies (64 atoms, 18 k-points, with a search for the band edges over many further k-points): 3.0 min on 16 vCPUs (Intel Xeon).", "Together these used 72 vCPU-minutes.", "Of these, the runs added for a study of the band edges with spin–orbit coupling (methods run: r²SCAN+SOC) used 48 vCPU-minutes.", "A calculation may also rest on runs that weren't added for it."]}}